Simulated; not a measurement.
{"formula": "Mg2TaN3", "space_group": "Cmc2_1", "property": "Pockels effect", "method": {"name": "r²SCAN perturbation theory for χ⁽²⁾, the Raman tensors, the Born charges and the vibrations at Γ, in a clamped cell at 0 K and at low optical frequency", "program": "The DFT code, with our own scripts for combining those by Veithen, Gonze and Ghosez's formula", "known_error": "In our tests on ten bulk crystals with gaps over 1.5 eV in r²SCAN, a main entry was typically 16% from the measured one and 0.6 to 1.3 times it, but three or four times off against films of AlN and GaN, and other entries were rougher."}, "notes": ["r is in Voigt's notation, with x, y and z along a, b and c. Symmetry gives the entries that aren't listed, and all change sign in the inverted crystal.", "Each largest value is over all polarisations of the light and directions of the field. The field's sense, which isn't given, is the one that makes r positive, and its parts' signs follow that.", "A field E changes the refractive index n by −n³rE/2.", "The values leave out spin–orbit coupling.", "The remaining notes are on the crystal's structure and ground state.", "The gap in r²SCAN is typically 20 to 30% too narrow, by our tests."], "structure": {"cell": {"a": 10.123, "b": 5.94, "c": 5.259}, "sites": [["Mg", "8b", 0.1696, 0.1612, 0], ["Ta", "4a", 0, 0.3321, 0.4995], ["N", "4a", 0, 0.3498, 0.876], ["N", "8b", 0.1557, 0.176, 0.3994]], "relaxed_in": "r²SCAN", "starting_structure": "a calculated one from the Materials Project"}, "values": {"largest_r_pm_per_V": 1.15, "largest_n3r_pm_per_V": 13.2, "largest_n3r_over_the_permittivity_along_the_field_pm_per_V": 1.31, "of_the_largest_r": {"light_polarised": "along c", "field": "along c", "electrons_part_pm_per_V": 1.3, "ions_part_pm_per_V": -0.15, "clamped_permittivity_along_the_field": 10.5, "vibrations_that_give_most": [{"frequency_cm-1": 440, "part_pm_per_V": -0.69, "kinetic_energy": "75% on N and 24% on Mg"}, {"frequency_cm-1": 649, "part_pm_per_V": 0.44, "kinetic_energy": "95% on N"}, {"frequency_cm-1": 850, "part_pm_per_V": 0.2, "kinetic_energy": "97% on N"}]}, "of_the_largest_n3r_over_the_permittivity": {"light_polarised": "at θ = 28° from z and φ = 90° from x", "field": "at θ = 60° from z and φ = −90° from x", "refractive_index": 2.234, "r_pm_per_V": 1.05, "electrons_part_pm_per_V": 0.87, "ions_part_pm_per_V": 0.18, "clamped_permittivity_along_the_field": 8.89, "vibrations_that_give_most": [{"frequency_cm-1": 527, "part_pm_per_V": -0.24, "kinetic_energy": "79% on N and 21% on Mg"}, {"frequency_cm-1": 440, "part_pm_per_V": -0.22, "kinetic_energy": "75% on N and 24% on Mg"}]}, "r_pm_per_V": {"r33": -1.15, "r42": 0.95, "r23": 0.79, "r51": 0.34, "r13": 0.26}, "electrons_parts_pm_per_V": {"r33": -1.3, "r42": 0.6, "r23": 0.65, "r51": 0.45, "r13": 0.47}, "ions_parts_pm_per_V": {"r33": 0.15, "r42": 0.35, "r23": 0.14, "r51": -0.12, "r13": -0.21}, "refractive_indices_for_light_polarised": {"along a": 2.208, "along b": 2.17, "along c": 2.253}}, "ground_state": {"method": "r²SCAN", "program": "dft", "energy_above_hull_meV_per_atom": 53, "magnetic_order": "none"}, "notes_on_the_results": {"notes": ["The electrons' response keeps r²SCAN's own gap, which is about 3.6 eV on its k-mesh, though a mesh can miss the band edges. The cell is clamped, as above its acoustic resonances, so the part that a piezoelectric strain adds is left out.", "The product n³r is largest for about the same light and field as r.", "The remaining notes are on the crystal's structure and ground state.", "The crystal lies 53 meV per atom above another structure of this formula, one built by analogy with a form of Mg₂NbN₃, in space group C2/m."]}, "run_times": {"this_property": ["r²SCAN DFPT Raman tensors and χ⁽²⁾ with their ground state (12 atoms, 3×3×3 k-mesh, 80-point k-mesh for the density and further k-points of its own for the field's response): 34 s on 16 vCPUs (Intel Xeon).", "r²SCAN DFPT Γ-point phonons, permittivity and Born charges with their ground state (12 atoms, 72 k-points, further k-points of its own for the field's response): 50 s on 4 vCPUs (AMD EPYC 9R45).", "Together these used 12 vCPU-minutes."]}}